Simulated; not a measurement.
{"formula": "WSe2", "space_group": "P6_3/mmc", "property": "point defect", "of": {"defect": "interstitial Ru"}, "method": {"name": "HSE06 supercell at one k-point, with the atoms relaxed from where r²SCAN+rVV10 left them after a search in PBEsol, and corrected for its size, with r²SCAN+rVV10's changes of energy in a larger supercell of 114 atoms", "program": "VASP 6.6.1, with our DFT code for the band gap and the permittivities, and pydefect 0.10.1 for the correction", "known_error": "Twelve levels of V to Ni in five semiconductors, none an oxide or halide, lay 0.2 eV too near the valence band on average and up to 0.75; those tests had no larger supercell, no relaxation in the hybrid and no 4d or 5d guest. This method failed a later check on impurities of many sorts, though it would have passed without the cases in Ge. It missed 11 of 52 measured levels, and we allowed at most a fifth. With each missed one put at a band edge, it was off by 17% of the gap on average, and a guess of mid-gap by 24%. That leaves out 54 more, which it hadn't settled or hadn't been run for. Of the 33 in hosts other than Ge it missed 2, and was off by 9%, against that guess's 24%."}, "notes": ["Charges from +4 to −2 were calculated, in a supercell of 54 atoms whose images lie 9.9 Å apart. There, at one mean-value k-point, away from Γ, VASP relaxed 25 defect structures with PBEsol, and then, with r²SCAN+rVV10, the best at each charge that the defect held. A relaxation stops, often at its first step in the second functional, once it is predicted to gain under 4 meV more in the first or 8 meV in the second, and that gain is counted. One that runs out of steps may have up to 50 meV left. The size correction (after Kumagai and Oba) uses a static permittivity of 6.4 to 14.6 by axis.", "VASP then relaxed the perfect cell and six of the defect's structures in HSE06, on the same lattice but without dispersion forces. The perfect cell's atoms moved by up to 0.02 Å, which gained 0.13 eV, and the defect's structures were given the same moves beforehand. The valence-band top is the perfect cell's highest level, moved by r²SCAN's step from its k-point to the true top. The gap of 1.52 eV is HSE06's by our DFT code on r²SCAN's structure, plus the 0.02 eV by which relaxing widened it at the cell's k-point. These values leave out spin–orbit coupling, which narrows the ground state's gap by 0.08 eV.", "Each charge's spin was chosen at a k-point that splits degenerate levels, and in PBEsol unless another came close there, so a higher one may be the true one. Only its likeliest places were calculated, so a lower one may have been missed. Only the nearest neighbours are listed, so longer bonds may be left out.", "The remaining notes are on the crystal's structure and ground state.", "The gap in r²SCAN+rVV10 is typically 20 to 30% too narrow, by our tests."], "caution": "Some of these results are doubtful; see the notes after them.", "structure": {"cell": {"a": 3.3, "c": 13.149}, "sites": [["W", "2c", "1/3", "2/3", 0.25], ["Se", "4f", "1/3", "2/3", 0.6233]], "relaxed_in": "r²SCAN+rVV10", "starting_structure": "a measured one from the Crystallography Open Database"}, "values": {"host_band_gap_eV": 1.52, "stable_charges": [2, 1, 0, -1, -2], "transition_levels": [{"charges": "+2/+1", "above_valence_band_eV": 0.3, "below_conduction_band_eV": 1.22}, {"charges": "+1/0", "above_valence_band_eV": 0.67, "below_conduction_band_eV": 0.85}, {"charges": "0/-1", "above_valence_band_eV": 1.14, "below_conduction_band_eV": 0.38}, {"charges": "-1/-2", "above_valence_band_eV": 1.4, "below_conduction_band_eV": 0.12}], "capture_of_a_carrier": {"charge_before": 1, "captures": "electron", "zero_phonon_line_eV": 0.85, "relaxation_energy_eV": 0.11, "mean_phonon_energy_meV": 24, "huang_rhys_factor": 4.8, "classical_barrier_to_nonradiative_capture_eV": 1.21, "emission_peak_if_radiative_eV": 0.74, "emission_width_at_300_K_eV": 0.19}}, "ground_state": {"method": "r²SCAN+rVV10", "program": "our DFT code", "energy_above_hull_meV_per_atom": 0, "magnetic_order": "none"}, "notes_on_the_results": {"notes": ["With r²SCAN+rVV10, VASP also relaxed the states that are stable or nearly so in a larger supercell, of 114 atoms whose images lie 14.4 Å apart, and corrected them likewise. That changed their energies by +0.10 eV at +2, +0.05 eV at +1, +0.01 eV at 0, +0.02 eV at −1 and +0.12 eV at −2. HSE06 wasn't run in that cell, and its energies at those charges are given the same changes.", "As the Fermi level rises through the gap, the defect's charge goes from +2 to +1, then 0, then −1, then −2. (+2/+1) lies 0.30 eV above the valence-band top and 1.22 eV below the conduction-band bottom. (+1/0) lies 0.67 eV above the valence-band top and 0.85 eV below the conduction-band bottom. (0/−1) lies 1.14 eV above the valence-band top and 0.38 eV below the conduction-band bottom. (−1/−2) lies 1.40 eV above the valence-band top and 0.12 eV below the conduction-band bottom.", "Counting from the valence-band top, the study from r²SCAN+rVV10's energies, in HSE06's gap of 1.50 eV on r²SCAN's structure, has (+2/+1) at 0.22 eV; (+1/0) at 0.50 eV; (0/−1) at 0.90 eV; (−1/−2) at 1.20 eV.", "At a charge of +2, it has 6 Se at 2.51 Å. At a charge of +1, with three unpaired electrons and 69% of the atoms' spin on one Ru, it has 4 Se at 2.37 to 2.40 Å. At a charge of 0, with two unpaired electrons and 67% of the atoms' spin on one Ru, it has 4 Se at 2.33 to 2.40 Å. At a charge of −1, with one unpaired electron and 47% of the atoms' spin on one Ru, it has 4 Se at 2.32 Å and 1 W at 2.82 Å. At a charge of −2, it has 4 Se at 2.31 Å and 1 W at 2.73 Å.", "In HSE06 some of the charge is in a band at a charge of +4, so that state is left out.", "The defect's own relaxation in HSE06 gained 0.01 eV at +2, 0.02 eV at +1, 0.02 eV at 0, 0.01 eV at −1 and 0.02 eV at −2.", "At a charge of +1 the defect can capture an electron from the conduction-band bottom, which frees 0.85 eV. The atoms then move, by 2.2 amu^½ Å in mass-weighted distance, and give 0.11 eV to phonons, so the emission peaks at 0.74 eV. By the forces that set off that motion, the phonons' mean energy is 24 meV, and so the Huang–Rhys factor is 4.8. That makes the band 0.12 eV wide at half its height in the cold, and 0.19 eV at 300 K. The two states' parabolas cross 1.2 eV up, which is the classical barrier to capture without light. Any error in HSE06's gap passes into these energies. Stiff modes rule the phonons' mean energy, so the Huang–Rhys factor is a lower bound. This isn't the light of a transition within Ru's own d or f shells, which wasn't calculated. In our one test, HSE06 put the emission of C in GaN 0.6 eV too low.", "Where Ru has a partly filled d or f shell, its levels are less sure, since its starting structures and spins come from semilocal functionals, and a hybrid too can misplace such a shell. That near the conduction-band bottom, and at so high a charge, (−1/−2) may not lie in the gap at all, given the error of the correction for the cell's size.", "In r²SCAN another spin lay about as low at a charge of +1. The hybrid may not have been run with that spin, so such a charge may be more stable than it seems here.", "The functionals r²SCAN+rVV10, HSE06 and DD-RSH-CAM agree that this defect can turn positive (a donor level) or negative (an acceptor level), and that it is stable at a charge of +2, +1, 0, −1 and −2. A level counts here however deep it is, and needn't dope the crystal. Of the levels that can be compared, (0/−1) differs most: r²SCAN+rVV10, HSE06 and DD-RSH-CAM put it 60%, 75% and 81% of the way up their gaps, and differ by 21% of the gap. These results aren't independent: each hybrid starts from r²SCAN+rVV10's structures and spins and tries no other charge, and r²SCAN+rVV10 takes HSE06's band edges.", "Across a series of dopants between the atoms in this crystal, r²SCAN+rVV10, HSE06 and DD-RSH-CAM mostly agree on the trend of the levels that all three give as values. Among 8 dopants, 18 pairs of those levels have the same charges and lie at least 5% of the gap apart in some functional, and all three put 17 of these pairs in the same order. That leaves out any level that one of them doesn't settle, on which they may agree less. On whether a dopant can turn positive, negative, both or neither anywhere in the gap, they agree for 10 of the 11 whose stable charges all three give."]}, "run_times": {"this_property": ["Our DFT code, r²SCAN single point, 2 runs (6 atoms): 4 s (363 k-points) and 6 s (98 k-points) on 4 vCPUs.", "Our DFT code, r²SCAN single point with band energies, 3 runs (6 atoms): from 4 s (98 k-points, bands at 27 k-points) to 15 s (243 k-points, bands at 4 k-points) on 4 vCPUs, summing to 28 s.", "Our DFT code, HSE06 single point with band energies (6 atoms, 128 k-points, bands at 3 k-points): 21 s on 16 vCPUs (AMD EPYC).", "Our DFT code, r²SCAN DFPT Γ-point phonons, permittivity and Born charges with their ground state (6 atoms, 128 k-points, further k-points of its own for the field's response): 44 s on 4 vCPUs (AMD EPYC 9R45).", "pydefect, finite-size charge corrections, 38 runs: 1 to 4 s each on 4 vCPUs (AMD EPYC), summing to 83 s.", "Its runs, timed or not, include those on the perfect crystal, and the semilocal search for the defect's structures."]}}